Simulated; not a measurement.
{"step": "CH2OH* → CH2* + OH*", "face": "IrSi(011)", "about": "Part of a network of reactions for the thermal atomic layer deposition of IrSi on itself. The slab was cut from the crystal at rev-vdW-DF2's lattice (a = 5.556, b = 3.295, c = 6.265 Å), and is 7.4 Å thick, with its lowest 50% of atoms held and Si outermost. In rev-vdW-DF2 it had the lowest surface energy, by only 1 to 3%, of 38 endings of 9 low-index faces that aren't polar, each in its smallest cell, at chemical potentials midway between those of the film's equilibria with its two neighbouring solids. In rev-vdW-DF2's tests of this slab with Cl, CO and an adatom, a finer k-mesh than the energies' moved an energy of adsorption by up to 0.03 eV (1.6%), and more held layers by 0.07 eV (4.1%), where the percentages are of those energies' mean size.", "method": "Plane-wave PAW DFT in our DFT code. rev-vdW-DF2 made the structures and vibrations, from starts that learned potentials proposed, and r²SCAN+rVV10, optB88-vdW and RPBE are single points on those structures. optB88-vdW is close kin to rev-vdW-DF2, so their agreement shows little, and RPBE has no dispersion, so it binds large fragments too weakly. A star marks what is adsorbed. Each fragment is alone in its cell on a clean face, where a film that grows is crowded and rough. Energies are electronic, with no zero-point energy unless they say so. The slab is Ir48Si48, with its lowest 48 atoms held, in a cell of 1.57 nm² by 22.5 Å, with a dipole correction. Its k-mesh is 2×2 shifted for structures and 2×2 shifted for energies, which are extrapolated from a Gaussian smearing of 0.2 eV. Each energy had a search for lower electronic states. rev-vdW-DF2's also tested for a magnet, and the other methods have spin only where it found one. Wavenumbers are with the slab held still, so by the reduced mass the stretch of a bond to one of its atoms is too low, by up to about half where that atom is much the lighter. Reactants and products are each at their lowest found, and apart, from runs that aren't among those timed here. Atoms count as bonded within 1.22 times the sum of their covalent radii plus 0.1 Å, and hollows of different stacking aren't told apart.", "search": "The learned potential PET-MAD began 18 scans and 40 guesses with the bonds half made, and refined the lowest, which it also tried at 24 other places. Another learned potential climbed from 32 copies of the lowest tops. DFT tried 3 of the lowest paths, and a lower one may exist. Moves between sites and conformers are taken to be faster than the step. One calculator jumped between all these structures, which is the likely cause of any warning on its trajectory's energy.", "known_errors": ["Against 15 barriers of small molecules on Ru, Rh, Ir and NiAl, derived from measurements (three are those of functionals that match molecular beams, one of them RPBE), the mean absolute error was 0.41 eV (46% of the mean size) in rev-vdW-DF2, 0.50 (55%) in r²SCAN+rVV10, 0.35 (39%) in optB88-vdW and 0.16 (18%) in RPBE. On average rev-vdW-DF2 put the 7 from the gas 0.56 eV (77%) too low, the 5 splittings on the surface 0.29 eV (31%) too low and the 3 recombinations 0.28 eV (22%) too high. In rev-vdW-DF2, 29 differences between them of over 0.2 eV (0.87 on average) were 58% off, and 86% had the right sign. So rev-vdW-DF2 missed our pass mark (0.2 eV and 25%, with differences under 50% off and 85% right in sign). RPBE met it. Trends between faces are barely tested. No measured case had a halogen, a precursor or a large ligand, or was on Mo or a silicide.", "A random 162 steps were searched again on PET-MAD alone, about three times as hard and from another seed. In rev-vdW-DF2 its top was over 0.1 eV lower (about 14% of a typical barrier) in 24, and that much higher in 11. Only 10 of the lower ones were converged saddles that lead to the products, and those were at most 0.5 eV lower.", "As a test of the program alone, VASP made r²SCAN+rVV10 single points on the same structures for 1099 steps of smaller fragments without spin. Its barriers differed from our DFT code's by a mean 0.004 eV (0.6% of their mean size), and by at most 0.03."], "outcome": "The top is a saddle that was converged on DFT's forces, with a negative curvature along its mode. DFT relaxations from its two sides gave the structures before and after it. Those could stop at 0.05 eV/Å, so either may be a shelf and no true minimum.", "top_above_the_reactants_eV": {"rev-vdW-DF2": 0.1, "r²SCAN+rVV10": 0.1, "optB88-vdW": 0.08, "RPBE": 0.09, "range": "0.02 eV, of values near zero (0.02 eV without RPBE)"}, "reaction_energy_eV": {"rev-vdW-DF2": -1.34, "r²SCAN+rVV10": -1.51, "optB88-vdW": -1.32, "RPBE": -1.41, "range": "0.19 eV, 14% of their mean size (0.19 eV without RPBE)", "signs": "agree"}, "rates": {"about": "By transition-state theory, at kT/h over the highest in free energy of the top and the two sides, with no tunnelling, diffusion or count of equivalent paths. Where two fragments meet, a constant is per site, and is to be multiplied by both coverages. The adsorbate's atoms vibrate harmonically on a rigid slab, with imaginary modes and those under 50 cm⁻¹ raised to that, which understates the entropy of what is loosely bound.", "°C": [200, 300, 400], "forward": {"rev-vdW-DF2_zero_point_change_to_the_top_eV": -0.06, "rev-vdW-DF2_prefactor_over_the_top_at_300_°C_per_s": "7.0e+12", "log10_rate_constant_per_s": {"rev-vdW-DF2": [12.3, 12.4, 12.5], "r²SCAN+rVV10": [12.3, 12.5, 12.6], "optB88-vdW": [12.6, 12.7, 12.7], "RPBE": [12.4, 12.5, 12.6], "range": [0.3, 0.3, 0.2], "range_without_RPBE": [0.3, 0.3, 0.2]}}, "backward": {"rev-vdW-DF2_zero_point_change_to_the_top_eV": 0.01, "rev-vdW-DF2_prefactor_over_the_top_at_300_°C_per_s": "4.0e+12", "log10_rate_constant_per_s": {"rev-vdW-DF2": [-2.8, -0.2, 1.7], "r²SCAN+rVV10": [-4.7, -1.7, 0.4], "optB88-vdW": [-2.4, 0.2, 2.1], "RPBE": [-3.5, -0.7, 1.3], "range": [2.3, 1.9, 1.7], "range_without_RPBE": [2.3, 1.9, 1.7]}}}, "in_rev-vdW-DF2": {"apart": {"CH2OH*": "C to 1 Ir; O to 1 Si", "CH2*": "C to 1 Ir and 1 Si", "OH*": "O to 1 Si"}, "along_the_path": {"before": {"eV_against_the_top_on_the_structures_mesh": -0.11, "parting_C1–O4_Å": 1.56, "bonded": "C to 1 Ir; O to 1 Si"}, "top": {"eV_against_the_top_on_the_structures_mesh": 0.0, "parting_C1–O4_Å": 1.88, "bonded": "C to 1 Ir; O to 1 Si"}, "after": {"eV_against_the_top_on_the_structures_mesh": -1.25, "parting_C1–O4_Å": 3.08, "bonded": "C to 2 Ir; O to 1 Si"}}, "at_the_top": {"bonds_to_the_slab_Å": {"C1–Ir(s)": [1.99], "O4–Si(s)": [1.77]}, "own_bonds_Å": {"C1–H2": 1.09, "C1–H3": 1.1, "O4–H5": 0.98}, "bader_charge_e": -0.53, "bader_charges_e": {"C1": -0.02, "H2": 0.07, "H3": 0.05, "O4": -1.2, "H5": 0.57}, "work_function_eV": {"clean": 4.95, "with_it": 4.54}, "d_band_centre_of_the_bonded_atoms_when_clean_eV": -2.08, "largest_move_of_a_slab_atom_Å": 0.29, "wavenumbers_cm-1": "269i 138 141 214 492 563 647 768 872 915 1102 1368 2964 3069 3593", "structure_Å": "C1 0.00 0.00 1.35; H2 0.12 0.74 2.15; H3 0.43 -0.98 1.60; O4 -1.75 -0.49 1.84; H5 -1.76 -1.37 2.28; Ir(s) -0.14 0.60 -0.55; Si(s) -2.18 -0.56 0.13"}}, "run_times": ["a search for a fragment's poses with the learned potential PET-MAD (101 atoms): 125 s on 16 vCPUs (AMD EPYC).", "a search for a step's saddles with the learned potential PET-MAD (101 atoms): 686 s on 16 vCPUs (AMD EPYC).", "rev-vdW-DF2 search for a saddle and its ends in our DFT code, with the learned potential PET-MAD choosing the steps (101 atoms): 991 s on 16 vCPUs (AMD EPYC).", "rev-vdW-DF2 relaxation of a slab in our DFT code (96 atoms): 55 s on 16 vCPUs (AMD EPYC).", "rev-vdW-DF2 single point on a slab in our DFT code, with a search for lower electronic states, 3 runs (96 to 101 atoms): 24 to 241 s each on 16 vCPUs (AMD EPYC).", "r²SCAN+rVV10 single point on a slab in our DFT code, with a search for lower electronic states, 2 runs (96 to 101 atoms): 126 to 131 s each on 16 vCPUs (AMD EPYC).", "optB88-vdW single point on a slab in our DFT code, with a search for lower electronic states, 2 runs (96 to 101 atoms): 24 to 51 s each on 16 vCPUs (AMD EPYC).", "RPBE single point on a slab in our DFT code, with a search for lower electronic states, 2 runs (96 to 101 atoms): 22 to 95 s each on 16 vCPUs (AMD EPYC, Intel Xeon).", "searches for saddles and their ends with a learned potential, and not DFT (101 atoms): 22 s on one shared H100.", "rev-vdW-DF2 force constants of an adsorbate by finite differences in our DFT code (101 atoms): 482 s on 16 vCPUs (AMD EPYC)."]}